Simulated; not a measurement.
{"formula": "U", "space_group": "Cmcm", "property": "Bader charges", "method": {"name": "r²SCAN, with Bader's analysis of the density", "program": "our DFT code", "known_error": "In our tests on over 100 crystals, our DFT code's and VASP's mean charges of an element differed by 0.01 e in the median, and by about 0.3 e at most, in perchlorates, where our DFT code's match a calculation with all the electrons."}, "notes": ["A Bader charge is not an oxidation state: in a salt it's usually smaller, and in an alloy it also counts how the atoms share the space.", "Our own script averages the atoms' charges, and gives any maximum of the density on a bond between two like atoms of a non-metal or metalloid to those atoms.", "Electrons between the atoms, as in an electride, count as an atom's unless the density has a maximum there.", "The values leave out spin–orbit coupling.", "The remaining notes are on the crystal's structure and ground state.", "DFT can miss strong correlation in the 5f bands of uranium, so the real states at the Fermi level may be quite different."], "structure": {"cell": {"a": 2.764, "b": 5.858, "c": 4.842}, "sites": [["U", "4c", 0, 0.0956, 0.25]], "relaxed_in": "r²SCAN", "starting_structure": "a measured one from the Crystallography Open Database"}, "values": {"mean_charges_e": {"U": 0.0}, "mean_basin_volumes_Å3": {"U": 19.6}}, "ground_state": {"method": "r²SCAN", "program": "our DFT code", "energy_above_hull_meV_per_atom": 0, "magnetic_order": "none"}, "run_times": {"this_property": ["Our DFT code, r²SCAN single point with Bader charges (2 atoms, 5,376 k-points): 29 s on 4 vCPUs (AMD EPYC)."]}}